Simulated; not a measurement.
{"formula": "IrAgBi6", "space_group": "C2/m", "property": "electric field gradients and quadrupole couplings", "method": {"name": "r²SCAN+rVV10", "program": "dft", "known_error": "These runs use's own PAW data, which differ from the ground state's."}, "notes": ["Spin–orbit coupling is left out, which can move the gradients at and beside Ir and Bi. In our tests it moved some heavy elements' by next to nothing, and Bi's in Bi₂Se₃ by over half."], "caution": "Some of these results are doubtful; see the notes after them.", "structure": {"cell": {"a": 13.911, "b": 9.791, "c": 9.912, "beta": 134.11}, "sites": [["Ir", "4e", 0.25, 0.25, 0], ["Ag", "4f", 0.25, 0.25, 0.5], ["Bi", "4i", 0.1397, 0, 0.2988], ["Bi", "4i", 0.1748, 0, 0.0234], ["Bi", "8j", 0.0075, 0.3426, 0.8495], ["Bi", "8j", 0.1549, 0.1593, 0.665]], "relaxed_in": "r²SCAN+rVV10", "starting_structure": "a calculated one from the Alexandria database"}, "values": {"sites": {"Ir": {"Vzz_1e21_V_per_m2": -4.45, "asymmetry": 0.38, "isotope": "191Ir", "quadrupole_coupling_size_MHz": 87.9, "highest_NQR_line_MHz": 45.0}, "Ag": {"Vzz_1e21_V_per_m2": 1.85, "asymmetry": 0.18}, "Bi1": {"Vzz_1e21_V_per_m2": -11.9, "asymmetry": 0.75, "Vzz_axis": "at 62° to its shortest bond (to Ag)", "isotope": "209Bi", "quadrupole_coupling_size_MHz": 121, "highest_NQR_line_MHz": 19.2}, "Bi2": {"Vzz_1e21_V_per_m2": -43.3, "asymmetry": 0.91, "Vzz_axis": "along b", "isotope": "209Bi", "quadrupole_coupling_size_MHz": 442, "highest_NQR_line_MHz": 68.4}, "Bi3": {"Vzz_1e21_V_per_m2": -29.9, "asymmetry": 0.17, "Vzz_axis": "towards a neighbouring Ir", "isotope": "209Bi", "quadrupole_coupling_size_MHz": 305, "highest_NQR_line_MHz": 50.8}, "Bi4": {"Vzz_1e21_V_per_m2": -25.2, "asymmetry": 0.64, "Vzz_axis": "towards a neighbouring Ir", "isotope": "209Bi", "quadrupole_coupling_size_MHz": 257, "highest_NQR_line_MHz": 41.4}}}, "ground_state": {"method": "r²SCAN+rVV10", "program": "dft", "energy_above_hull_meV_per_atom": 112, "magnetic_order": "none"}, "notes_on_the_results": {"notes": ["The gradients are for atoms at rest. Vzz is the tensor's principal value of largest size. A coupling is the size of eQVzz/h, for the isotope's tabulated quadrupole moment Q (Stone, IAEA, INDC(NDS)-0833, 2021, and for Bi arXiv:2503.19488). A site's number counts its element's sites in the structure's order.", "By Löwdin's projections in the DFT code, Bi2's p orbital along the axis of Vzz holds 1.13 electrons, and the two across it 0.97 each on average; Bi3's p orbital along the axis of Vzz holds 1.13 electrons, and the two across it 1.03 each on average; Bi4's p orbital along the axis of Vzz holds 1.13 electrons, and the two across it 1.03 each on average. These counts move charge from anions to cations, so they compare only between sites with like neighbours, and to about 0.03 electron. In our tests an imbalance of under 0.2 electron followed the gradient poorly.", "The gradient at Ir is less sure than the known error says.", "At Ir and Ag, a coarser mesh of k-points may change the gradient by up to a quarter, or by 0.04 × 10²¹ V/m² where it is small.", "Where the asymmetry is near 1, Vzz's sign and axis say little."]}, "run_times": {"this_property": ["r²SCAN+rVV10 single point with electric field gradients (16 atoms, 448 k-points): 93 s on 16 vCPUs (Intel Xeon).", "r²SCAN+rVV10 single point with electric field gradients on a coarser k-mesh as a check (16 atoms, 192 k-points): 2.0 min on 4 vCPUs (Intel Xeon).", "r²SCAN+rVV10 single point (16 atoms, 192 k-points): 53 s on 16 vCPUs (Intel Xeon).", "Together these used 47 vCPU-minutes."]}}